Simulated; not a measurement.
{"formula": "SmCuW2O8", "space_group": "P-1", "property": "infrared spectrum", "method": {"name": "r²SCAN, from the harmonic vibrations at Γ and the Born charges", "program": "our DFT code", "known_error": "In our tests of r²SCAN on 200 measured infrared and Raman lines of 41 crystals, half of the frequencies were within 1.6% and nine in ten within 7%, soft ones worst, but no intensity was compared with a measurement; none of those tests used our PAW files with 4f in the core."}, "notes": ["By symmetry, the optical modes are 36Ag, seen in Raman spectra alone; and 33Au, seen in infrared spectra alone.", "Only a few kinds of bond are examined in naming a mode's motion, so it may also stretch others.", "The lines are at their harmonic, transverse frequencies. Stability away from Γ wasn't calculated. Intensities are areas, averaged over directions and for a mole of the formula as it's written. A relative one has the largest as 100, and is null where symmetry forbids the line. Only the main shares of the kinetic energy are given.", "The values leave out spin–orbit coupling.", "The remaining notes are on the crystal's structure and ground state.", "Sm is calculated as trivalent, with its 4f electrons held in the core, so their moment and levels are left out. Its PAW file is pslibrary's, regenerated with an added f projector that was set by agreement with VASP.", "r²SCAN binds monovalent Cu in oxides too weakly against divalent Cu and the metal, by about 0.1 eV for each Cu atom in our test against measurement. So it makes Cu₂O unstable against CuO and Cu, though the real one is stable. Sm's empty 4f level may really lie below the conduction band, and narrow the gap.", "r²SCAN puts Cu's and Ag's filled d levels too high, so such a compound's gap is typically 0.8 to 1.5 eV too narrow, and can close.", "The ground state's values with spin–orbit coupling are our DFT code's without it, plus the changes that VASP finds in r²SCAN, since our DFT code can't add it with our PAW files that hold 4f electrons in the core."], "caution": "Some of these results are doubtful; see the notes after them.", "structure": {"cell": {"a": 7.164, "b": 7.343, "c": 7.465, "alpha": 115.18, "beta": 115.29, "gamma": 91.39}, "sites": [["Sm", "2i", 0.1775, 0.2827, 0.4528], ["Cu", "2i", 0.2258, 0.6869, -0.0324], ["W", "2i", 0.2714, 0.3006, 0.0327], ["W", "2i", 0.3526, 0.8965, 0.6998], ["O", "2i", 0.0565, 0.3118, 0.1004], ["O", "2i", 0.1446, 0.9909, 0.8019], ["O", "2i", 0.1771, 0.6393, 0.5521], ["O", "2i", 0.1918, 0.3638, 0.8074], ["O", "2i", 0.2851, 0.9864, 0.5033], ["O", "2i", 0.39, 0.1722, 0.263], ["O", "2i", 0.4672, 0.5352, 0.2639], ["O", "2i", 0.4832, 0.8269, 0.0138]], "relaxed_in": "r²SCAN", "starting_structure": "a measured one from the Crystallography Open Database"}, "values": {"infrared_active_lines": 33, "strongest_line_cm-1": 589, "its_intensity_km_per_mol": 1392, "total_intensity_km_per_mol": 10188, "highest_polar_longitudinal_frequency_cm-1": 956, "lines": [{"frequency_cm-1": 61, "symmetry": "Ag", "relative_intensity": null, "raman_active": true, "kinetic_energy": "Cu 50%, W 34%"}, {"frequency_cm-1": 76, "symmetry": "Ag", "relative_intensity": null, "raman_active": true, "kinetic_energy": "W 38%, Sm 26%, Cu 23%"}, {"frequency_cm-1": 78, "symmetry": "Ag", "relative_intensity": null, "raman_active": true, "kinetic_energy": "Cu 46%, Sm 31%, W 20%"}, {"frequency_cm-1": 79, "symmetry": "Au", "relative_intensity": 0, "raman_active": false, "kinetic_energy": "Cu 87%"}, {"frequency_cm-1": 86, "symmetry": "Ag", "relative_intensity": null, "raman_active": true, "kinetic_energy": "Cu 46%, W 27%, Sm 21%"}, {"frequency_cm-1": 86, "symmetry": "Ag", "relative_intensity": null, "raman_active": true, "kinetic_energy": "W 43%, Sm 31%, Cu 19%"}, {"frequency_cm-1": 91, "symmetry": "Au", "relative_intensity": 3, "raman_active": false, "kinetic_energy": "Cu 75%"}, {"frequency_cm-1": 104, "symmetry": "Au", "relative_intensity": 5, "raman_active": false, "kinetic_energy": "W 53%, Sm 34%"}, {"frequency_cm-1": 105, "symmetry": "Ag", "relative_intensity": null, "raman_active": true, "kinetic_energy": "W 52%, Sm 31%"}, {"frequency_cm-1": 115, "symmetry": "Ag", "relative_intensity": null, "raman_active": true, "kinetic_energy": "W 42%, Sm 28%, O 28%"}, {"frequency_cm-1": 116, "symmetry": "Au", "relative_intensity": 7, "raman_active": false, "kinetic_energy": "Sm 53%, W 29%, O 15%"}, {"frequency_cm-1": 119, "symmetry": "Au", "relative_intensity": 5, "raman_active": false, "kinetic_energy": "W 50%, Sm 31%"}, {"frequency_cm-1": 123, "symmetry": "Ag", "relative_intensity": null, "raman_active": true, "kinetic_energy": "O 57%, W 21%"}, {"frequency_cm-1": 134, "symmetry": "Ag", "relative_intensity": null, "raman_active": true, "kinetic_energy": "W 52%, O 20%, Sm 19%"}, {"frequency_cm-1": 142, "symmetry": "Au", "relative_intensity": 14, "raman_active": false, "kinetic_energy": "Sm 48%, O 25%, W 20%"}, {"frequency_cm-1": 147, "symmetry": "Ag", "relative_intensity": null, "raman_active": true, "kinetic_energy": "Sm 38%, W 31%, O 20%"}, {"frequency_cm-1": 159, "symmetry": "Au", "relative_intensity": 6, "raman_active": false, "kinetic_energy": "W 42%, Sm 28%, O 27%"}, {"frequency_cm-1": 171, "symmetry": "Ag", "relative_intensity": null, "raman_active": true, "kinetic_energy": "W 35%, O 33%, Sm 20%"}, {"frequency_cm-1": 174, "symmetry": "Au", "relative_intensity": 11, "raman_active": false, "kinetic_energy": "O 64%, Sm 18%, W 17%"}, {"frequency_cm-1": 193, "symmetry": "Au", "relative_intensity": 9, "raman_active": false, "kinetic_energy": "O 39%, Cu 31%, W 25%"}, {"frequency_cm-1": 198, "symmetry": "Ag", "relative_intensity": null, "raman_active": true, "kinetic_energy": "O 71%, W 19%"}, {"frequency_cm-1": 203, "symmetry": "Au", "relative_intensity": 4, "raman_active": false, "kinetic_energy": "O 46%, W 39%"}, {"frequency_cm-1": 203, "symmetry": "Ag", "relative_intensity": null, "raman_active": true, "kinetic_energy": "O 66%, W 21%"}, {"frequency_cm-1": 216, "symmetry": "Au", "relative_intensity": 3, "raman_active": false, "kinetic_energy": "O 91%"}, {"frequency_cm-1": 217, "symmetry": "Ag", "relative_intensity": null, "raman_active": true, "kinetic_energy": "O 74%"}, {"frequency_cm-1": 226, "symmetry": "Ag", "relative_intensity": null, "raman_active": true, "kinetic_energy": "O 81%"}, {"frequency_cm-1": 236, "symmetry": "Au", "relative_intensity": 1, "raman_active": false, "kinetic_energy": "O 95%"}, {"frequency_cm-1": 239, "symmetry": "Ag", "relative_intensity": null, "raman_active": true, "kinetic_energy": "O 67%, W 28%"}, {"frequency_cm-1": 261, "symmetry": "Au", "relative_intensity": 7, "raman_active": false, "kinetic_energy": "O 93%"}, {"frequency_cm-1": 264, "symmetry": "Ag", "relative_intensity": null, "raman_active": true, "kinetic_energy": "O 42%, Cu 33%, W 23%"}, {"frequency_cm-1": 267, "symmetry": "Ag", "relative_intensity": null, "raman_active": true, "kinetic_energy": "O 91%"}, {"frequency_cm-1": 284, "symmetry": "Au", "relative_intensity": 5, "raman_active": false, "kinetic_energy": "O 58%, Cu 24%, W 18%"}, {"frequency_cm-1": 294, "symmetry": "Au", "relative_intensity": 31, "raman_active": false, "kinetic_energy": "O 86%"}, {"frequency_cm-1": 299, "symmetry": "Au", "relative_intensity": 3, "raman_active": false, "kinetic_energy": "O 87%"}, {"frequency_cm-1": 313, "symmetry": "Ag", "relative_intensity": null, "raman_active": true, "kinetic_energy": "O 95%"}, {"frequency_cm-1": 314, "symmetry": "Au", "relative_intensity": 28, "raman_active": false, "kinetic_energy": "O 84%"}, {"frequency_cm-1": 324, "symmetry": "Au", "relative_intensity": 19, "raman_active": false, "kinetic_energy": "O 93%"}, {"frequency_cm-1": 327, "symmetry": "Ag", "relative_intensity": null, "raman_active": true, "kinetic_energy": "O 91%"}, {"frequency_cm-1": 337, "symmetry": "Au", "relative_intensity": 29, "raman_active": false, "kinetic_energy": "O 87%"}, {"frequency_cm-1": 349, "symmetry": "Ag", "relative_intensity": null, "raman_active": true, "kinetic_energy": "O 91%"}, {"frequency_cm-1": 353, "symmetry": "Au", "relative_intensity": 6, "raman_active": false, "kinetic_energy": "O 96%"}, {"frequency_cm-1": 360, "symmetry": "Ag", "relative_intensity": null, "raman_active": true, "kinetic_energy": "O 94%"}, {"frequency_cm-1": 368, "symmetry": "Au", "relative_intensity": 4, "raman_active": false, "kinetic_energy": "O 92%"}, {"frequency_cm-1": 376, "symmetry": "Ag", "relative_intensity": null, "raman_active": true, "kinetic_energy": "O 89%"}, {"frequency_cm-1": 380, "symmetry": "Ag", "relative_intensity": null, "raman_active": true, "kinetic_energy": "O 96%"}, {"frequency_cm-1": 381, "symmetry": "Au", "relative_intensity": 8, "raman_active": false, "kinetic_energy": "O 96%"}, {"frequency_cm-1": 408, "symmetry": "Ag", "relative_intensity": null, "raman_active": true, "kinetic_energy": "O 96%"}, {"frequency_cm-1": 430, "symmetry": "Au", "relative_intensity": 12, "raman_active": false, "kinetic_energy": "O 96%"}, {"frequency_cm-1": 448, "symmetry": "Ag", "relative_intensity": null, "raman_active": true, "kinetic_energy": "O 97%"}, {"frequency_cm-1": 510, "symmetry": "Ag", "relative_intensity": null, "raman_active": true, "kinetic_energy": "O 94%"}, {"frequency_cm-1": 515, "symmetry": "Au", "relative_intensity": 74, "raman_active": false, "kinetic_energy": "O 91%", "motion": "stretches W–O"}, {"frequency_cm-1": 538, "symmetry": "Au", "relative_intensity": 42, "raman_active": false, "kinetic_energy": "O 96%", "motion": "stretches W–O"}, {"frequency_cm-1": 545, "symmetry": "Ag", "relative_intensity": null, "raman_active": true, "kinetic_energy": "O 98%", "motion": "stretches W–O"}, {"frequency_cm-1": 583, "symmetry": "Ag", "relative_intensity": null, "raman_active": true, "kinetic_energy": "O 95%", "motion": "stretches W–O"}, {"frequency_cm-1": 589, "symmetry": "Au", "relative_intensity": 100, "raman_active": false, "kinetic_energy": "O 95%", "motion": "stretches W–O"}, {"frequency_cm-1": 661, "symmetry": "Ag", "relative_intensity": null, "raman_active": true, "kinetic_energy": "O 97%", "motion": "stretches W–O and Cu–O"}, {"frequency_cm-1": 666, "symmetry": "Au", "relative_intensity": 4, "raman_active": false, "kinetic_energy": "O 97%", "motion": "stretches Cu–O and W–O"}, {"frequency_cm-1": 702, "symmetry": "Ag", "relative_intensity": null, "raman_active": true, "kinetic_energy": "O 95%", "motion": "stretches W–O"}, {"frequency_cm-1": 706, "symmetry": "Au", "relative_intensity": 37, "raman_active": false, "kinetic_energy": "O 93%", "motion": "stretches W–O"}, {"frequency_cm-1": 770, "symmetry": "Ag", "relative_intensity": null, "raman_active": true, "kinetic_energy": "O 91%", "motion": "stretches W–O"}, {"frequency_cm-1": 782, "symmetry": "Au", "relative_intensity": 60, "raman_active": false, "kinetic_energy": "O 93%", "motion": "stretches W–O"}, {"frequency_cm-1": 805, "symmetry": "Au", "relative_intensity": 62, "raman_active": false, "kinetic_energy": "O 93%", "motion": "stretches W–O"}, {"frequency_cm-1": 810, "symmetry": "Ag", "relative_intensity": null, "raman_active": true, "kinetic_energy": "O 93%", "motion": "stretches W–O"}, {"frequency_cm-1": 825, "symmetry": "Ag", "relative_intensity": null, "raman_active": true, "kinetic_energy": "O 93%", "motion": "stretches W–O"}, {"frequency_cm-1": 827, "symmetry": "Au", "relative_intensity": 86, "raman_active": false, "kinetic_energy": "O 93%", "motion": "stretches W–O"}, {"frequency_cm-1": 883, "symmetry": "Au", "relative_intensity": 4, "raman_active": false, "kinetic_energy": "O 98%", "motion": "stretches W–O"}, {"frequency_cm-1": 892, "symmetry": "Ag", "relative_intensity": null, "raman_active": true, "kinetic_energy": "O 98%", "motion": "stretches W–O"}, {"frequency_cm-1": 916, "symmetry": "Au", "relative_intensity": 42, "raman_active": false, "kinetic_energy": "O 96%", "motion": "stretches W–O"}, {"frequency_cm-1": 928, "symmetry": "Ag", "relative_intensity": null, "raman_active": true, "kinetic_energy": "O 96%", "motion": "stretches W–O"}]}, "ground_state": {"method": "r²SCAN", "program": "our DFT code", "energy_above_hull_meV_per_atom": 20, "magnetic_order_without_4f_moments": "none"}, "notes_on_the_results": {"notes": ["The second strongest line, at 827 cm⁻¹, is 86% as strong as the strongest, so a small error could make them change places.", "The Born charges, as means over directions and each element's atoms, are 4.98 for Sm, 0.75 for Cu, 5.53 for W and −2.10 for O. A line's dipole needn't follow from the mean Born charges, since their principal values run from 0.44 to 1.10 for Cu, from 4.36 to 6.48 for W and from −4.28 to −0.79 for O."]}, "run_times": {"this_property": ["Our DFT code, r²SCAN DFPT Γ-point phonons, permittivity and Born charges with their ground state (24 atoms, 80 k-points, 96-point k-mesh for the field's response in a reduced basis): 47 min on 16 vCPUs (AMD EPYC)."]}}